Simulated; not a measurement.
{"formula": "Y6C3TeS2", "space_group": "C2/m", "property": "relaxed structure and formation energy", "method": {"name": "r²SCAN", "program": "dft", "known_error": "On compounds other than oxides and halides in our tests, it missed measured formation enthalpies by 0.06 eV per atom and volumes by 1.6% on average. Its competing phases and elements may have used any of our builds. Put on one zero, their energies agreed within 0.13 meV per atom in nine of ten, but about one magnetic run in fifty ended in another state."}, "notes": ["A learned potential took the relaxation's first steps, and DFT finished it. No distortion of lower symmetry was looked for, except any that an order of spins or orbitals brings, so the crystal may be unstable against one.", "The values with spin–orbit coupling rest on a further run, with no atom moved. All the others leave it out.", "The hull is built from a list of measured and predicted phases of these elements, in the same method. Most of those were relaxed by a learned potential and then loosely by DFT, which in a few left the potential's cell as it was.", "In our tests the cohesive energies of 22 transition metals missed by 0.4 eV per atom on average, and a compound carries its elements' errors in proportion.", "A label such as Y1 counts that element's sites, in the structure's order.", "The formation energy is relative to hcp Y (ferromagnetic in r²SCAN, unlike the real metal; the moments lower that metal by about 40 meV per Y atom), graphite, trigonal Te and orthorhombic S₈.", "Our list of phases has no other structure of this formula, so none was compared."], "caution": "Some of these results are doubtful; see the notes after them.", "values": {"formation_energy_eV_per_atom": -1.348, "energy_above_hull_meV_per_atom": 42, "cohesive_energy_eV_per_atom": 5.99, "band_gap_eV": 0.0, "states_at_fermi_level_per_eV_per_atom": 0.016, "unenhanced_sommerfeld_coefficient_mJ_per_K2_per_mol_of_atoms": 0.04, "density_g_per_cm3": 5.2, "volume_Å3_per_atom": 20.25, "magnetic_order": "none", "formation_energy_with_spin_orbit_eV_per_atom": -1.347, "band_gap_with_spin_orbit_eV": 0.0, "states_at_fermi_level_with_spin_orbit_per_eV_per_atom": 0.018, "dimensions_of_bonding": 3, "is_polar": false, "nearest_neighbours_Å": {"Y–C": 2.46, "Y–S": 2.84, "Y–Te": 2.99}, "neighbours": {"Y1": "3 C (2 at 2.56 and 1 at 2.62 Å), 3 S (1 at 2.84 and 2 at 2.87 Å) and 9 Y at 3.47 to 3.77 Å [YC₃S₃ octahedron, angles 82 to 95°]", "Y2": "3 C (1 at 2.46 and 2 at 2.61 Å), 2 S at 2.90 Å, 1 Te at 2.99 Å and 9 Y at 3.39 to 3.87 Å [YC₃S₂Te octahedron, angles 80 to 96°]", "Y3": "3 C (2 at 2.50 and 1 at 2.58 Å), 1 S at 2.97 Å, 2 Te at 2.99 Å and 3 Y (1 at 3.28 and 2 at 3.47 Å) [YC₃STe₂ octahedron, angles 78 to 98°]", "C1 and C2": "6 Y at 2.46 to 2.62 Å", "Te": "6 Y at 2.99 Å", "S": "6 Y at 2.84 to 2.97 Å"}, "lowest_mixture_of_other_formulas": [{"formula": "Y2CS", "space_group": "R-3m", "share_of_atoms": 0.667, "formation_energy_eV_per_atom": -1.54, "structure_is_from": "Alexandria"}, {"formula": "Y2CTe", "space_group": "P6_3/mmc", "share_of_atoms": 0.333, "formation_energy_eV_per_atom": -1.092, "structure_is_from": "OQMD"}], "energy_above_that_mixture_meV_per_atom": 42}, "structure": {"cell": {"a": 17.083, "b": 3.771, "c": 7.879, "beta": 106.78}, "sites": [["Y", "4i", 0.1602, 0, 0.1038], ["Y", "4i", 0.1811, 0, 0.564], ["Y", "4i", 0.4886, 0, 0.7859], ["C", "2a", 0, 0, 0], ["C", "4i", 0.3313, 0, 0.671], ["Te", "2c", 0, 0, 0.5], ["S", "4i", 0.3326, 0, 0.1657]], "relaxed_in": "r²SCAN", "before_relaxation": {"source": "a calculated one from the Alexandria database", "space_group": "C2/m", "cell": {"a": 17.121, "b": 3.773, "c": 7.897, "beta": 106.92}, "sites": [["Y", "4i", 0.1603, 0, 0.1033], ["Y", "4i", 0.1811, 0, 0.564], ["Y", "4i", 0.4885, 0, 0.7858], ["C", "2a", 0, 0, 0], ["C", "4i", 0.3315, 0, 0.6711], ["Te", "2c", 0, 0, 0.5], ["S", "4i", 0.3328, 0, 0.1664]]}}, "notes_on_the_results": {"notes": ["The states at the Fermi level are averaged over about 0.1 eV. The mesh of k-points doesn't resolve so few, so they and the Sommerfeld coefficient are only rough.", "Through its 3 C and 3 S, Y1 shares edges with 12 Y, and corners with 6 Y (Y–C/S–Y 178 to 180°). Through its 3 C, 1 Te and 2 S, Y2 shares edges with 12 Y, and corners with 6 Y (Y–C/S/Te–Y 178 to 180°). Through its 3 C, 2 Te and 1 S, Y3 shares edges with 12 Y, and corners with 6 Y (Y–C/S/Te–Y 178 to 180°).", "No lower state came from starting with parallel spins.", "It has no gap, as the valence and conduction bands overlap, by at least 0.10 eV.", "With spin–orbit coupling it has no gap, as the valence and conduction bands overlap by at least 0.14 eV. Without it there is none, as they overlap by at least 0.10 eV. The two overlaps come from different k-points, so a change in them needn't all be the coupling's.", "Its bands, in r²SCAN, touch or overlap only slightly, and that functional can close a real gap."]}, "run_times": {"relaxation_and_ground_state": ["The learned potential PET-MAD, first guess at the structure, which DFT may not use (12 atoms): 12 s on 4 vCPUs (AMD EPYC).", "r²SCAN single point, 2 runs (12 atoms): 13 s (36 k-points, spin-polarised) and 16 s (160 k-points, light settings) on 4 vCPUs (AMD EPYC).", "r²SCAN single point, 3 runs (12 atoms): from 11 s (405 k-points) to 12 s (160 k-points, spin-polarised, light settings) on 16 vCPUs, summing to 35 s.", "r²SCAN relaxation (12 atoms, 160 k-points, 5 steps): 12 s on 16 vCPUs (AMD EPYC).", "r²SCAN single point with band energies, 2 runs (12 atoms, 192 k-points): 10 s (bands at 17 k-points) and 14 s (bands at 282 k-points) on 16 vCPUs (AMD EPYC).", "r²SCAN single point with density of states (12 atoms, 80 k-points, 640-point k-mesh for the density of states): 13 s on 16 vCPUs (AMD EPYC).", "r²SCAN+SOC single point with density of states (12 atoms, 80 k-points, 640-point k-mesh for the density of states): 22 s on 16 vCPUs (AMD EPYC).", "r²SCAN+SOC single point with band energies (12 atoms, 80 k-points, bands at 11 k-points): 14 s on 16 vCPUs (AMD EPYC).", "Together these used 35 vCPU-minutes."]}}